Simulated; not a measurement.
{"formula": "BiMg2InO6", "space_group": "R3", "property": "relaxed structure and formation energy", "method": {"name": "r²SCAN", "program": "dft", "known_error": "On oxides and halides in our tests, it missed measured formation enthalpies by 0.07 eV per atom and volumes by 1% on average. Its competing phases and elements may have used one too. Put on one zero, their energies agreed within 0.13 meV per atom in nine of ten, but about one magnetic run in fifty ended in another state."}, "notes": ["A learned potential took the relaxation's first steps, and DFT finished it. No distortion of lower symmetry was looked for, except any that an order of spins or orbitals brings, so the crystal may be unstable against one.", "The values with spin–orbit coupling rest on a further run, with no atom moved. All the others leave it out. In our tests on four compounds of Pb, formation energies lay 0.12 eV per atom below measured enthalpies on average without the coupling, and 0.03 below with it.", "The hull is built from a list of measured and predicted phases of these elements, in the same method. Most of those were relaxed by a learned potential and then loosely by DFT, which in a few left the potential's cell as it was.", "Without spin–orbit coupling, which lowers free atoms of Tl, Pb, Bi and Po, the cohesive energy is too high.", "A label such as Mg1 counts that element's sites, in the structure's order.", "Our list of phases has no other structure of this formula, so none was compared.", "The gap of an oxide of Zn, Cd, In or tetravalent Sn in r²SCAN is often half the real one."], "structure": {"cell": {"a": 5.339, "c": 14.292}, "sites": [["Bi", "3a", 0, 0, 0], ["Mg", "3a", 0, 0, 0.2075], ["Mg", "3a", 0, 0, 0.7063], ["In", "3a", 0, 0, 0.4935], ["O", "9b", 0.0332, 0.3615, 0.2709], ["O", "9b", 0.0457, 0.6826, 0.7693]], "relaxed_in": "r²SCAN", "before_relaxation": {"source": "a calculated one from the Alexandria database", "space_group": "R3", "cell": {"a": 5.414, "c": 14.5}, "sites": [["Bi", "3a", 0, 0, 0], ["Mg", "3a", 0, 0, 0.2074], ["Mg", "3a", 0, 0, 0.7062], ["In", "3a", 0, 0, 0.4931], ["O", "9b", 0.0365, 0.3617, 0.2712], ["O", "9b", 0.0462, 0.6842, 0.7701]]}}, "values": {"formation_energy_eV_per_atom": -1.994, "energy_above_hull_meV_per_atom": 0, "cohesive_energy_eV_per_atom": 4.51, "band_gap_eV": 1.74, "gap_is_direct": false, "least_direct_gap_eV": 1.8, "density_g_per_cm3": 6.61, "volume_Å3_per_atom": 11.76, "magnetic_order": "none", "formation_energy_with_spin_orbit_eV_per_atom": -1.947, "band_gap_with_spin_orbit_eV": 1.76, "least_direct_gap_with_spin_orbit_eV": 1.82, "dimensions_of_bonding": 3, "is_polar": true, "nearest_neighbours_Å": {"Mg–O": 2.04, "Bi–O": 2.09, "In–O": 2.12}, "neighbours": {"Bi": "6 O (3 at 2.09 and 3 at 2.16 Å) [BiO₆ octahedron, angles 79 to 103°]", "Mg1": "6 O (3 at 2.06 and 3 at 2.18 Å) [MgO₆ octahedron, angles 78 to 102°]", "Mg2": "6 O (3 at 2.04 and 3 at 2.18 Å) [MgO₆ octahedron, angles 80 to 102°]", "In": "6 O (3 at 2.12 and 3 at 2.26 Å) [InO₆ octahedron, angles 76 to 106°]", "O1": "2 Mg at 2.06 and 2.18 Å, 1 Bi at 2.09 Å and 1 In at 2.26 Å", "O2": "2 Mg at 2.04 and 2.18 Å, 1 In at 2.12 Å and 1 Bi at 2.16 Å"}, "shortest_distances_of_other_pairs_Å": {"Bi–Mg": 2.97, "Mg–In": 3.04, "Bi–In": 3.84, "Mg–Mg": 3.88}, "lowest_mixture_of_other_formulas": [{"formula": "Bi2Mg4O9", "space_group": "P-3c1", "share_of_atoms": 0.75, "formation_energy_eV_per_atom": -2.036, "structure_is_from": "Alexandria"}, {"formula": "In2O3", "space_group": "Ia-3", "share_of_atoms": 0.25, "formation_energy_eV_per_atom": -1.851, "structure_is_from": "the Materials Project"}], "energy_above_that_mixture_meV_per_atom": -4}, "notes_on_the_results": {"notes": ["Through its 6 O, Bi shares a face with 1 Mg, edges with 3 Mg, and corners with 3 Mg and 6 In. Through its 6 O, Mg1 shares a face with 1 Bi, edges with 3 In, and corners with 3 Bi and 6 Mg (Mg–O–Mg 133 to 136°). Through its 6 O, Mg2 shares a face with 1 In, edges with 3 Bi, and corners with 6 Mg (Mg–O–Mg 133 to 136°) and 3 In. Through its 6 O, In shares a face with 1 Mg, edges with 3 Mg, and corners with 6 Bi and 3 Mg.", "The formation energy is relative to rhombohedral Bi, hcp Mg, tetragonal In and O₂ molecules.", "The relaxed crystal is itself among the listed phases, one from Alexandria.", "No moments survive from a start with parallel spins.", "The band gap is indirect, from a point near k = (0.21, 0.14, 0.17) to Γ. The least direct gap lies at Γ. Here k is in the reciprocal axes of the conventional cell."]}, "run_times": {"relaxation_and_ground_state": ["The learned potential PET-MAD, first guess at the structure, which DFT may not use (10 atoms): 22 s on 4 vCPUs (AMD EPYC).", "r²SCAN single point, 3 runs (10 atoms): from 8 s (4×4×4 k-mesh) to 17 s (7×7×7 k-mesh) on 4 vCPUs (AMD EPYC), summing to 34 s.", "r²SCAN relaxation (10 atoms, 98 k-points, 5 steps): 13 s on 4 vCPUs (AMD EPYC).", "r²SCAN single point with band energies, 3 runs (10 atoms, 98 k-points): from 12 s (bands at 15 k-points) to 19 s (bands at 91 k-points) on 4 vCPUs (AMD EPYC), summing to 45 s.", "r²SCAN+SOC single point with band energies (10 atoms, 4×4×4 k-mesh, bands at 11 k-points): 21 s on 4 vCPUs (AMD EPYC).", "Together these used 9.0 vCPU-minutes."]}}